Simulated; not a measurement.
{"material": "amorphous In₅₈Sn₂₆W₁₆ oxide", "nominal_atomic_percent": {"In": 20.21, "O": 65.16, "Sn": 9.06, "W": 5.57}, "how_its_cells_were_made": "The learned potential PET-MAD-S 1.6 cooled 6 melts of about 99 atoms (starting temperature 3300 to 4100 K) at 73 to 90 K/ps, with its pressure corrected to DFT's, to 45% of their starting temperature, and then to 300 K in a few ps. VASP, in r²SCAN+rVV10 without spin, then relaxed each glass's atoms and volume at 0 K. Springs kept the hot anions from pairing. So fast a quench leaves more disorder than a real glass has, and the composition may really crystallise or unmix.", "cell": "Number 4 of 6. One cell's values scatter about the glass's.", "atoms_in_the_cell": {"In": 20, "O": 63, "Sn": 9, "W": 5}, "structure": {"method": "A learned potential's quench, last relaxed in r²SCAN+rVV10 by our DFT code.", "cubic_cell_side_angstrom": 10.856, "positions_angstrom": {"In": [[8.15, 7.81, 2.9], [1.63, 6.9, 3.34], [10.17, 5.77, 1.21], [8.69, 3.98, 6.35], [3.24, 3.58, 10.21], [1.41, 7.85, 10.78], [6.82, 10.21, 4.23], [3.32, 10.73, 10.71], [8.62, 7.86, 9.85], [4.39, 9.92, 7.04], [6.17, 5.34, 4.45], [10.68, 0.27, 10.68], [3.43, 4.61, 2.29], [5.31, 8.29, 9.87], [8.52, 2.45, 9.92], [1.46, 1.28, 8.04], [10.07, 6.8, 5.46], [1.36, 9.37, 5.94], [5.24, 1.5, 8.89], [7.94, 3.06, 2.79]], "O": [[0.7, 3.19, 7.32], [5.21, 0.74, 4.08], [10.49, 5.64, 7.89], [3.78, 6.48, 3.1], [10.56, 8.36, 6.67], [7.01, 0.98, 9.78], [1.61, 4.69, 9.52], [1.53, 7.02, 5.41], [5.26, 10.25, 1.4], [6.46, 4.7, 2.5], [9.79, 3.93, 2.32], [8.01, 9.85, 2.48], [4.79, 5.0, 8.67], [8.78, 1.26, 3.7], [10.42, 7.1, 10.38], [4.48, 4.77, 0.52], [2.53, 10.76, 6.87], [6.42, 3.01, 7.98], [1.38, 6.28, 1.38], [8.03, 8.21, 7.79], [3.33, 8.59, 0.2], [2.71, 2.36, 5.52], [5.13, 3.74, 5.59], [10.32, 4.78, 5.35], [8.95, 1.08, 0.61], [2.57, 8.83, 3.04], [8.19, 6.54, 1.25], [7.6, 3.85, 4.67], [6.9, 6.41, 9.66], [10.77, 0.19, 6.77], [2.45, 7.23, 8.11], [5.02, 1.17, 6.62], [4.36, 1.76, 0.12], [2.92, 0.45, 1.94], [4.22, 2.87, 3.28], [0.41, 10.38, 4.32], [1.58, 10.75, 9.66], [8.79, 3.82, 8.37], [4.96, 7.78, 7.84], [3.35, 8.52, 5.78], [6.97, 3.98, 10.38], [9.08, 1.94, 6.27], [4.67, 10.26, 9.11], [9.93, 4.32, 10.52], [7.17, 5.56, 7.09], [0.35, 1.13, 1.87], [0.32, 2.27, 4.49], [5.45, 7.31, 0.87], [1.65, 4.45, 3.63], [6.19, 9.48, 6.08], [5.04, 6.49, 5.73], [0.46, 9.41, 1.04], [10.23, 7.17, 3.34], [10.71, 2.12, 9.38], [3.28, 2.27, 8.63], [7.15, 9.09, 10.57], [8.69, 10.25, 5.46], [7.86, 6.99, 4.96], [6.01, 8.3, 3.49], [9.6, 9.82, 9.3], [6.7, 1.67, 1.85], [2.11, 3.37, 1.2], [2.78, 5.09, 6.35]], "Sn": [[6.59, 7.57, 6.55], [4.74, 1.33, 2.08], [0.66, 2.97, 2.49], [1.31, 10.35, 2.55], [9.3, 9.73, 7.36], [7.27, 10.8, 0.74], [6.39, 5.57, 0.7], [1.3, 3.94, 5.57], [4.42, 8.3, 2.25]], "W": [[10.85, 4.25, 8.9], [9.9, 0.96, 5.05], [6.5, 4.69, 8.6], [4.45, 2.18, 5.22], [3.25, 6.84, 6.61]]}}, "density": {"method": "The volume that VASP's r²SCAN+rVV10 gave after the learned potential's quench.", "known_error": "It was 4% from the measured density (root mean square) in 45 oxide glasses and dense films.", "g_per_cm3": 6.87}, "thermal_conductivity": {"method": "Calculated by the harmonic theory of Allen and Feldman, in r²SCAN+rVV10 without spin, by our plane-wave PAW DFT code. That relaxed the cell's atoms again at its volume, to 0.003 eV/Å, and found its force constants by perturbation theory, at 500 eV and Γ. They were interpolated to 4×4×4 wavevectors, with the long-ranged forces of the Born charges. A mode's diffusivity sums its couplings to the others by the heat flux, and we gave that sum's delta function a Gaussian's standard deviation of 1.1 meV, which is four spacings of the lower half of the modes. The modes have Bose–Einstein statistics, and the structure is frozen at every temperature. Anharmonicity, the long free paths of sound waves, any electrons' heat and a film's interfaces are left out.", "known_error": "It usually reads low, and it failed its check on films. For about 55 bulk oxide glasses at room temperature, it gave a median 0.8 of the measured value, and 0.65 to 1.1 for eight in ten. About a quarter of those were measured as diffusivities, which we multiplied by our own heat capacities. For 19 oxide and nitride films the median was 0.8 too, but that range was 0.5 to 1.6, and it predicted the changes between one laboratory's films no better than assuming none. In–Zn and In–Ga–Zn oxides read 0.45 to 0.75, and no oxide of Hf or Zr could be checked. Other temperatures are nearly unchecked, and the cold values can be much lower still, as Si₃N₄'s was at 100 K.", "at_300_k_w_per_m_k": 0.695, "along_x_y_and_z_at_300_k_w_per_m_k": [0.717, 0.705, 0.662], "by_temperature_w_per_m_k": {"100 K": 0.397, "150 K": 0.517, "200 K": 0.598, "250 K": 0.655, "300 K": 0.695, "400 K": 0.743, "500 K": 0.77, "600 K": 0.786}}, "dielectric_response": {"method": "Perturbation theory in r²SCAN+rVV10 by our DFT code, on a shifted 2×2×2 mesh, with the ions' part from the harmonic modes at Γ. One soft mode can dominate that part in a cell.", "known_error": "These weren't themselves checked against measurements. In 356 oxide cells both constants were a median 2% above those of a method in VASP, whose static constant erred by about 25% against measured oxides. That one was 1.6 to 1.8 times too high for five of nine films with much La or Zr, and only 0.4 to 0.6 of the four highest measured constants, those of Nb₂O₅, SrTa₂O₆, LaLuO₃ and a bismuth borate.", "electronic_dielectric_constant": 4.38, "static_dielectric_constant": 16.8, "mean_born_charges_e": {"In": 3.38, "O": -2.11, "Sn": 4.13, "W": 5.62}}, "run_times": ["r²SCAN+rVV10 relaxation, perturbation theory with a field and Allen–Feldman sums in our DFT code (97 atoms): 555 s on 16 vCPUs (AMD EPYC)."]}